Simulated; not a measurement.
{"formula": "C16H15N3O4", "space_group": "P-1", "property": "orbital make-up of the electronic states", "method": {"name": "r²SCAN+rVV10, with Löwdin's projections of the states", "program": "our DFT code", "known_error": "In our tests on 61 crystals, our DFT code and VASP agreed within 0.05 eV on a centre and 1 point on a share nine times in ten, but another choice of orbitals often changes a share by 10 to 60% of itself, and typically moves a centre by 0.1 eV, or by 0.3 for an early metal's d and 0.7 for a metal's p."}, "notes": ["Our DFT code projects the states on free atoms' orbitals, made orthogonal by Löwdin's method, and our own script averages over energy, so counts and shares are approximate.", "A shell's centre is the mean energy of the middle 80% of its filled states, over all its element's atoms, and its marks are the means around their 10% and 90% points. Its count includes its share of the bonds, so a formally empty shell has one too.", "What a shell has below the lowest energy that is counted, as in the 2s bands of N, O and F, is left out, so its count can be short.", "Energies are from the valence-band top, and states are counted down to −12 eV. A shell may have gaps between its marks, so its centre is a mean and needn't be a level. Weight in a distant band can pull a mark far out, and the centre too.", "The shares of the highest filled and the lowest empty state are means over any states that are degenerate with them. Those within 0.3 eV can differ, since a flatter band nearby can outweigh that state.", "The rest of the states lies in shells that aren't named, such as most elements' outer s, or in no orbital, as between the atoms.", "The remaining notes are on the crystal's structure and ground state.", "In a crystal of molecules, the gap in r²SCAN+rVV10 was typically 35 to 45% narrower than by G₀W₀ in our tests."], "values": {"filled_shells": {"C 2p": {"electrons_per_atom": 2.7, "centre_eV": -4.78, "lower_mark_eV": -9.3, "upper_mark_eV": -0.9}, "H 1s": {"electrons_per_atom": 0.7, "centre_eV": -5.76, "lower_mark_eV": -9.8, "upper_mark_eV": -2.9}, "O 2p": {"electrons_per_atom": 4.5, "centre_eV": -3.3, "lower_mark_eV": -7.8, "upper_mark_eV": -0.9}, "N 2p": {"electrons_per_atom": 3.1, "centre_eV": -6.25, "lower_mark_eV": -9.9, "upper_mark_eV": -1.0}}, "shares_within_0.3_eV_of_the_valence_band_top_percent": {"C 2p": 69, "N 2p": 19, "O 2p": 10, "H 1s": 1, "the rest": 1}, "shares_within_0.3_eV_of_the_conduction_band_bottom_percent": {"O 2p": 41, "C 2p": 31, "N 2p": 25, "H 1s": 1, "the rest": 3}, "shares_of_the_highest_filled_state_percent": {"C 2p": 69, "N 2p": 19, "O 2p": 10, "H 1s": 1, "the rest": 1}, "shares_of_the_lowest_empty_state_percent": {"O 2p": 41, "C 2p": 31, "N 2p": 24, "H 1s": 1, "the rest": 3}}, "structure": {"cell": {"a": 5.629, "b": 9.854, "c": 12.57, "alpha": 79.07, "beta": 81.37, "gamma": 84.55}, "sites": [["C", "2i", 0.0379, 0.1188, 0.2143], ["C", "2i", 0.0551, 0.7869, 0.1084], ["C", "2i", 0.0752, 0.245, 0.1451], ["C", "2i", 0.0747, 0.6682, 0.1874], ["C", "2i", 0.0886, 0.2121, 0.489], ["C", "2i", 0.0987, 0.6449, 0.8567], ["C", "2i", 0.1151, 0.3651, 0.7302], ["C", "2i", 0.1403, 0.6949, 0.496], ["C", "2i", 0.1578, 0.1289, 0.8881], ["C", "2i", 0.1757, 0.8962, 0.7167], ["C", "2i", 0.2799, 0.2794, 0.4032], ["C", "2i", 0.3132, 0.66, 0.7868], ["C", "2i", 0.3279, 0.28, 0.7273], ["C", "2i", 0.3311, 0.7669, 0.412], ["C", "2i", 0.3525, 0.7863, 0.716], ["C", "2i", 0.3501, 0.1622, 0.8071], ["H", "2i", 0.0506, 0.1132, 0.4706], ["H", "2i", 0.0686, 0.5484, 0.9124], ["H", "2i", 0.0982, 0.457, 0.6683], ["H", "2i", 0.1041, 0.5981, 0.4735], ["H", "2i", 0.1678, 0.189, 0.5656], ["H", "2i", 0.1749, 0.0344, 0.2141], ["H", "2i", 0.2051, 0.8115, 0.0447], ["H", "2i", 0.1787, 0.0368, 0.9495], ["H", "2i", 0.2164, 0.6675, 0.5732], ["H", "2i", 0.2104, 0.9937, 0.6628], ["H", "2i", 0.239, 0.6012, 0.1843], ["H", "2i", 0.4089, 0.0848, 0.3828], ["H", "2i", 0.4499, 0.5754, 0.7888], ["H", "2i", 0.4438, 0.5792, 0.3723], ["H", "2i", 0.4842, 0.9027, 0.1935], ["O", "2i", 0.297, 0.4055, 0.3817], ["O", "2i", 0.336, 0.3709, 0.0114], ["O", "2i", 0.3524, 0.8927, 0.3998], ["O", "2i", 0.4486, 0.1587, 0.0767], ["N", "2i", 0.3014, 0.2597, 0.0727], ["N", "2i", 0.4368, 0.1871, 0.3563], ["N", "2i", 0.4793, 0.6809, 0.356]], "relaxed_in": "r²SCAN+rVV10", "starting_structure": "a measured one from the Crystallography Open Database"}, "ground_state": {"method": "r²SCAN+rVV10", "program": "our DFT code", "energy_above_hull_meV_per_atom": 259, "magnetic_order": "none"}, "run_times": {"this_property": ["Our DFT code, r²SCAN+rVV10 single point with density of states (76 atoms, 45 k-points, 300-point k-mesh for the density of states): 5.1 min on 16 vCPUs (Intel Xeon)."]}}